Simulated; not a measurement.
{"formula": "Nb2MoO6", "space_group": "C2/m", "property": "magnetic ordering temperature, exchange couplings and magnons", "method": {"name": "r²SCAN linear response, with a classical Monte Carlo", "program": "The DFT code and UppASD 6.0.2"}, "notes": ["These values belong to the calculated collinear order, which may well not be the real one, and another order would have others.", "The spins are turned slightly, with all the electrons free to relax, and the energy is mapped on E = −Σ J e·e over pairs of unit vectors, so a positive J favours parallel spins.", "The response leaves out the U with which the crystal was relaxed.", "The model leaves out anisotropy, which can hold a collinear order against a small gain.", "The Curie–Weiss temperature is much rougher than an ordering temperature, and can have the wrong sign where couplings compete.", "A coupling's neighbours are the number of such pairs that an atom of its first site has, on average.", "The remaining notes are on the crystal's structure and ground state.", "The gap in r²SCAN+U may be too narrow, but a U on Mo or W can also open a gap in a crystal that is really a metal.", "r²SCAN+U can choose the wrong magnetic order, or give one to a crystal that really has none."], "caution": "Some of these results are doubtful; see the notes after them.", "values": {"curie_temperature_K": null, "mean_field_temperature_K": null, "curie_weiss_temperature_K": -166, "model_keeps_the_order": false, "magnon_bandwidth_meV": null, "mean_spins_with_what_they_induce_μB": {"Nb": 1.02, "Mo": 2.51}, "chief_couplings": [{"pair": "Mo–Mo", "distance_Å": 3.23, "neighbours": 2, "spins": "parallel", "J_meV": {"from": -26.4, "to": -19.0}}, {"pair": "Mo–Mo", "distance_Å": 4.01, "neighbours": 1, "spins": "parallel", "J_meV": 6.3}, {"pair": "Mo–Mo", "distance_Å": 4.01, "neighbours": 1, "spins": "parallel", "J_meV": 0.4}, {"pair": "Mo–Mo", "distance_Å": 5.15, "neighbours": 1, "spins": "parallel", "J_meV": 5.8}, {"pair": "Mo–Mo", "distance_Å": 5.15, "neighbours": 3, "spins": "parallel", "J_meV": 2.6}, {"pair": "Nb–Nb", "distance_Å": 3.45, "neighbours": 1, "spins": "parallel", "J_meV": -4.6}, {"pair": "Nb–Mo", "distance_Å": 3.63, "neighbours": 2, "spins": "opposed", "J_meV": -12.9}, {"pair": "Nb–Mo", "distance_Å": 3.67, "neighbours": 2, "spins": "opposed", "J_meV": -15.7}, {"pair": "Nb–Mo", "distance_Å": 5.83, "neighbours": 2, "spins": "opposed", "J_meV": -5.8}]}, "structure": {"cell": {"a": 15.665, "b": 3.231, "c": 4.005, "beta": 104.56}, "sites": [["Nb", "4i", 0.3292, 0, 0.3425], ["Mo", "2a", 0, 0, 0], ["O", "4i", 0.1139, 0, 0.8097], ["O", "4i", 0.2671, 0, 0.754], ["O", "4i", 0.4355, 0, 0.7101]], "relaxed_in": "r²SCAN+U (U = 2.7 eV on Mo)", "starting_structure": "a calculated one from the Alexandria database"}, "ground_state": {"method": "r²SCAN+U", "program": "dft", "energy_above_hull_meV_per_atom": 85, "magnetic_order": "ferrimagnetic"}, "notes_on_the_results": {"notes": ["In this calculation it is an insulator, with a gap of 0.17 eV. That is judged on a k-mesh, between whose points so narrow a gap may close. The moment on Nb (0.20 μB) counts as induced, and not as a spin. Induced moments are by Hirshfeld's partitioning.", "All of one atom's couplings add up to: Nb +63.0, Mo +14.4 meV. In such a sum each counts as positive where it favours this order. The model fades them out between 7 and 14 Å, and each sum is of the faded ones, though the chief couplings are given whole. Pairs that the crystal's symmetry relates have different couplings in this order, which no Heisenberg model on a rigid lattice would give. One cause may be that the order strains the cell, so that the pairs' lengths differ from those listed by up to 0.05 Å. The couplings are therefore averaged, and then add up to: Nb +63.0, Mo +14.4 meV. In the model, parallel spins lie 45 meV per spin above this order, with the structure held.", "Cooled in UppASD, the model ends in a spiral or canted state, 12 meV per spin below this order. That gain is 43.8% of the cooled state's energy. In that state the Mo–Mo pairs at 3.23 Å that are parallel in this order have a mean cosine of −0.55, and the Nb–Mo pairs at 3.67 Å that are opposed in this order have a mean cosine of −0.48. That is for the averaged couplings. With those that were calculated, a small turn lowers this order's energy markedly, so a canted state or another order may lie lower.", "In a classical Monte Carlo (UppASD) the cooled state orders at 81 K, against 234 K in mean field. Since that state isn't the collinear order that was calculated, neither of its temperatures is given as a value. Couplings from small turns may not hold so far from the calculated order, so they suggest only that turning some spins would lower it. In a ferrimagnet the Curie–Weiss temperature describes only the susceptibility far above the transition, and says little about the transition itself.", "The response is on a k-mesh of 80 points, with a smearing of 0.05 eV. The DFT code warned that this smearing is too wide for a gap on that mesh, so the couplings may be far from those at 0 K.", "With the same couplings, quantum spins that all had one S would have mean-field and Curie–Weiss temperatures (S + 1)/S times as large as these classical ones. But the model's moments differ in size, and if the real spins do too, no such factor holds.", "The remaining notes are on the crystal's structure and ground state.", "The lowest calculated mixture of competing phases rests on the fitted energy of Mo, with which that metal's compounds are usually off by 0.1 eV for each of its atoms, and seldom by over 0.3. Alloys and other metal-rich compounds of Mo are left out in r²SCAN+U, and one of them might lower the mixture.", "A distortion to a lower symmetry shifts atoms by up to 0.08 Å, which is averaged out in the structure that is given.", "A U works against bonds between atoms of Mo or W, and favours moments in their place. In this crystal, atoms of Mo or W have moments, and their polyhedra share edges or faces. Not all such neighbours really bond. But if these do, their moments, their couplings and the gap may be false, and a form with shorter bonds may be more stable. An oxide may also seem much more stable than it is: of 36 with such moments, the U lowered the energy above the hull in 28, and by over 100 meV per atom in 11."]}, "run_times": {"this_property": ["r²SCAN single point (36 atoms, 48 k-points, spin-polarised, light settings): 21 s on 16 vCPUs (AMD EPYC).", "r²SCAN single point with exchange couplings (36 atoms, 80 k-points, spin-polarised): 9.2 min on 16 vCPUs (Intel Xeon).", "UppASD, classical Heisenberg Monte Carlo temperature scan with the model's ground state (6 spins and 538 couplings per cell, supercells of some thousands of spins): 2.1 min on 2 vCPUs (AMD EPYC).", "Together these used 2.6 vCPU-hours."]}}